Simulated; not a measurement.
{"material": "amorphous Co₈₂B₁₂Ta₆", "nominal_atomic_percent": {"B": 12.0, "Co": 82.0, "Ta": 6.0}, "how_its_cells_were_made": "The learned potential PET-OMat-S 1.0 cooled 4 melts of about 100 atoms (starting temperature 2700 to 2800 K) at 74 to 76 K/ps, with its pressure corrected to DFT's, to 45% of their starting temperature, and then to 300 K in a few ps. VASP, in r²SCAN at one k-point, with collinear spin from a ferromagnetic start, then relaxed each glass's atoms and volume at 0 K. So fast a quench leaves more disorder than a real glass has, and the composition may really crystallise or unmix.", "cell": "Number 2 of 4. One cell's values scatter about the glass's.", "atoms_in_the_cell": {"B": 12, "Co": 82, "Ta": 6}, "structure": {"method": "A learned potential's quench, relaxed in r²SCAN by VASP.", "cubic_cell_side_angstrom": 10.197, "positions_angstrom": {"B": [[3.03, 1.24, 2.96], [1.22, 8.28, 7.3], [4.54, 4.84, 6.52], [1.92, 6.56, 7.71], [5.51, 9.96, 0.97], [8.83, 7.59, 2.4], [2.17, 2.91, 5.98], [0.53, 7.9, 0.02], [5.93, 6.72, 8.39], [5.44, 2.83, 1.94], [9.19, 8.91, 4.94], [3.94, 5.28, 3.23]], "Co": [[2.97, 4.18, 4.53], [7.9, 7.3, 4.3], [7.32, 8.81, 6.03], [7.2, 10.1, 8.27], [3.81, 6.31, 5.18], [3.46, 3.25, 2.4], [9.39, 3.91, 1.49], [1.44, 6.0, 9.76], [2.96, 4.46, 8.88], [9.29, 1.17, 7.72], [1.28, 3.73, 0.26], [6.26, 6.3, 6.3], [4.79, 1.68, 3.87], [3.12, 8.65, 6.66], [4.83, 2.42, 8.15], [5.49, 4.72, 8.42], [1.11, 4.09, 2.69], [1.86, 9.94, 0.19], [5.46, 8.43, 7.37], [7.81, 5.16, 7.98], [0.27, 8.01, 3.6], [8.35, 9.45, 3.14], [7.75, 7.66, 8.18], [3.91, 8.84, 0.86], [5.35, 3.94, 4.1], [6.64, 1.27, 6.48], [7.16, 2.65, 8.2], [6.5, 10.12, 4.31], [6.3, 3.82, 6.33], [1.09, 6.77, 5.81], [2.71, 1.94, 9.52], [6.43, 1.07, 2.23], [7.85, 5.8, 2.11], [6.82, 6.17, 10.14], [4.0, 7.19, 2.68], [3.97, 6.54, 7.63], [10.13, 9.28, 1.51], [4.04, 1.16, 1.23], [1.29, 0.02, 8.02], [8.74, 0.68, 5.3], [5.89, 6.17, 3.82], [9.69, 5.63, 3.8], [9.37, 9.08, 7.05], [2.7, 8.29, 4.34], [7.63, 9.78, 0.71], [2.76, 5.27, 1.42], [7.28, 3.51, 2.63], [8.91, 6.37, 6.24], [9.5, 9.51, 9.39], [1.44, 1.68, 1.7], [0.68, 4.3, 5.32], [2.29, 8.09, 9.04], [2.79, 0.42, 4.86], [9.37, 3.37, 9.01], [9.47, 2.97, 3.95], [0.32, 0.4, 3.69], [6.09, 8.48, 9.74], [1.2, 2.84, 7.85], [0.93, 9.31, 5.59], [0.12, 6.28, 1.64], [4.37, 3.47, 0.17], [0.3, 5.04, 7.72], [1.89, 6.15, 3.54], [5.34, 5.04, 1.78], [2.16, 9.66, 2.53], [0.38, 1.48, 9.85], [4.23, 2.74, 5.91], [8.62, 7.63, 0.35], [2.52, 4.82, 6.7], [5.21, 8.17, 4.9], [1.7, 2.34, 4.01], [7.1, 2.26, 4.49], [7.68, 4.85, 4.64], [4.49, 9.66, 3.07], [5.97, 1.36, 9.97], [2.92, 1.26, 7.09], [0.67, 1.51, 5.91], [1.98, 7.62, 1.41], [10.1, 7.24, 8.38], [4.77, 0.12, 6.01], [9.24, 5.47, 9.89], [8.31, 1.46, 9.84]], "Ta": [[4.28, 6.57, 10.13], [7.01, 3.72, 0.23], [8.84, 3.27, 6.4], [4.18, 10.01, 8.86], [6.36, 7.97, 2.1], [8.88, 1.47, 2.06]]}}, "density": {"method": "The volume that VASP's r²SCAN gave after the learned potential's quench.", "known_error": "Against 31 measured amorphous metals it was 3% high on average, and its root-mean-square error in a change was 9%.", "g_per_cm3": 9.47}}